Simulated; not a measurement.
{"series": "The residual resistivity of NiAl (CsCl type) with Cl on sites of Ni", "what_changes": "their number", "about": "These values are gathered from the members' own records, and the series may have further members that aren't given here. A pair of members is compared in the methods that have both. The methods disagree on it if two put it in opposite orders, each by more than any stated margin, and it's otherwise too close to tell if one is within that margin. Signs are counted likewise. A percentage is null where the mean size is within the margin. Agreement between methods doesn't show that they're right.", "quantities": [{"quantity": "the residual resistivity, in µΩ·cm", "methods_and_checks": ["The Kubo–Greenwood formula on plane-wave DFT in VASP, with our own extrapolation from an added scattering rate η to none, in three random supercells of about 200 sites, with their atoms at rest after relaxations by a learned potential and then PBEsol. The cells' scatter leaves a value unsure by several per cent or more, in all the methods alike, so close members' order is unsure. We didn't calculate whether a crystal would hold so much disorder. We compared about 680 of our results with about 3 defects for each 100 sites, in PBEsol, with the dilute limit by another method and program, which they needn't match exactly. In hosts with ample carriers, about 530 defects with no spin gave a median of 0.99 times that limit, with four fifths between 0.78 and 1.22 times, and all between 0.3 and 2.5. Another 70 weak scatterers, whose limit is under 5 µΩ·cm, gave 0.8 to 2.3 times, and 34 that were run with spin 0.2 to 1.9. In semimetals and other hosts with few carriers, 46 gave 0.1 to 3.3 times. That leaves out the cases that we call unresolved and ten whose guests lay in another place, and no larger amount was compared. The functionals share these errors, so their spread is no bound on them. This method narrowly passed its lab check on crystals. r²SCAN (or PBEsol, for three with moments) was off by a factor of 1.32 on average, where our limit for passing is 1.35, against the measured residual resistivities of 21 crystals with 2 to 26% of vacancies or solutes. It gave 0.6 to 1.3 times the measured value, but 3.5 times for one nitride whose perfect crystal is unstable. It put in the right order all ten pairs that differ only in amount, and whose measured values differ by over 20%. None had interstitials or exchanged atoms, and none was of NiAl, TiN, Ru, Mo, Rh or Ir."], "members": [{"member": "2.8 for each 100 of all its sites, which is 6% of its Ni sites", "r²SCAN": 46.8, "PBEsol": 45.4, "LDA": 44.9}, {"member": "6.1 for each 100 of all its sites, which is 12% of its Ni sites", "note": "In the relaxation up to 12 of a cell's atoms on sites moved by over 0.6 Å, so many of its defects may have changed their form, and the name says only how they began.", "r²SCAN": 101.0, "PBEsol": 96.0, "LDA": 94.5}, {"member": "11.8 for each 100 of all its sites, which is 24% of its Ni sites", "note": "In the relaxation up to 68% of a cell's atoms on sites moved by over 0.6 Å, so the lattice has partly rebuilt itself, and the name says only how it began. A cell changed its shape by 21%, which a film's surroundings might not allow.", "r²SCAN": 199.0, "PBEsol": 182.0, "LDA": 179.0}], "agreement": {"margin": 2.0, "all methods": {"on_each_member's_sign": {"agree": 3, "disagree": 0}, "on_each_pair's_order": {"agree": 3, "disagree": 0}}, "PBEsol against r²SCAN": {"on_each_member's_sign": {"agree": 3, "disagree": 0}, "on_each_pair's_order": {"agree": 3, "disagree": 0}, "mean_difference": -7.8, "mean_absolute_difference_as_percent_of_the_mean_size": 6.7, "mean_absolute_difference_in_changes_between_members_as_percent_of_their_mean_size": 10.2}, "LDA against r²SCAN": {"on_each_member's_sign": {"agree": 3, "disagree": 0}, "on_each_pair's_order": {"agree": 3, "disagree": 0}, "mean_difference": -9.47, "mean_absolute_difference_as_percent_of_the_mean_size": 8.2, "mean_absolute_difference_in_changes_between_members_as_percent_of_their_mean_size": 11.9}}}]}